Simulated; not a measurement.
{"formula": "Ti3SeCl7", "space_group": "P3", "property": "Bader charges", "method": {"name": "r²SCAN+U+rVV10 (U = 1.4 eV on Ti), with Bader's analysis of the density", "program": "our DFT code", "known_error": "In our tests on over 100 crystals, our DFT code's and VASP's mean charges of an element differed by 0.01 e in the median, and by about 0.3 e at most, in perchlorates, where our DFT code's match a calculation with all the electrons."}, "notes": ["A Bader charge is not an oxidation state: in a salt it's usually smaller, and in an alloy it also counts how the atoms share the space.", "Our own script averages the atoms' charges, and gives any maximum of the density on a bond between two like atoms of a non-metal or metalloid to those atoms.", "The remaining notes are on the crystal's structure and ground state.", "In our tests on five chlorides and bromides, the gap in r²SCAN with a U was up to 1.5 eV too narrow.", "r²SCAN+U+rVV10 can choose the wrong magnetic order, or give one to a crystal that really has none.", "A U can give moments to a compound with one d electron that really has none, as it does the metal SrVO₃, and VO₂, whose ions really pair.", "With a U, an order of the d orbitals can distort a crystal far more than it really does."], "structure": {"cell": {"a": 7.107, "c": 5.954}, "sites": [["Ti", "3d", 0.1595, 0.3195, 0], ["Se", "1a", 0, 0, 0.2667], ["Cl", "1b", "1/3", "2/3", 0.7569], ["Cl", "3d", 0.0112, 0.5022, 0.2188], ["Cl", "3d", 0.3246, 0.1701, 0.7636]], "relaxed_in": "r²SCAN+U+rVV10 (U = 1.4 eV on Ti)", "starting_structure": "a calculated one, made by putting other elements into a structure from the Materials Project or the Crystallography Open Database and relaxing it with the learned potential PET-OMat"}, "values": {"mean_charges_e": {"Ti": 1.84, "Se": -0.91, "Cl": -0.66}, "mean_basin_volumes_Å3": {"Ti": 9.7, "Se": 31.2, "Cl": 28.5}}, "ground_state": {"method": "r²SCAN+U+rVV10", "program": "our DFT code", "energy_above_hull_meV_per_atom": 10, "magnetic_order": "ferromagnetic", "kind_of_order_is_decided_in_this_method": false}, "notes_on_the_results": {"notes": ["The remaining notes are on the crystal's structure and ground state.", "The crystal's relaxation began in space group P3m1 with 11 atoms in the primitive cell, and didn't keep that symmetry."]}, "run_times": {"this_property": ["Our DFT code, r²SCAN+U+rVV10 single point with Bader charges (22 atoms, 90 k-points, spin-polarised): 4.2 min on 16 vCPUs (Intel Xeon)."]}}